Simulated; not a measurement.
{"formula": "Rb4Au2SbP", "space_group": "Amm2", "property": "Mössbauer parameters", "of": {"nucleus": "121Sb"}, "method": {"name": "r²SCAN+rVV10", "program": "dft", "known_error": "In our tests its isomer shifts missed 16 measured ones by 0.5 mm/s on average, and its quadrupole couplings missed 83 measured ones of various elements, three of them Sb's, by 10% in the median."}, "notes": ["The parameters are for atoms at rest. Velocities are for the γ ray of 37.13 keV. The coupling is eQVzz, for the ground level's tabulated quadrupole moment Q of −543 mb (Stone, IAEA, INDC(NDS)-0833, 2021).", "The isomer shift is against InSb, from the density at the nucleus by a straight line that is fitted to the measured shifts of 16 sites. In our tests that line put InSb itself at +0.47 mm/s, and not at zero. How well it ranks similar crystals hasn't been tested.", "Spin–orbit coupling is left out, which can move the gradients at and beside Au and Sb. In our tests it moved some heavy elements' by next to nothing, and Bi's in Bi₂Se₃ by over half.", "The remaining notes are on the crystal's structure and ground state.", "The gap in r²SCAN+rVV10 is typically 20 to 30% too narrow, by our tests."], "values": {"sites": {"Sb": {"isomer_shift_mm_per_s": 1.23, "quadrupole_coupling_mm_per_s": 6.05, "Vzz_1e21_V_per_m2": -13.8, "asymmetry": 0.34, "Vzz_axis": "along b"}}}, "structure": {"cell": {"a": 6.64, "b": 10.563, "c": 7.681}, "sites": [["Rb", "4d", 0, 0.1638, 0], ["Rb", "4e", 0.5, 0.1742, 0.3189], ["Au", "4c", 0.2724, 0, 0.6826], ["Sb", "2a", 0, 0, 0.4281], ["P", "2b", 0.5, 0, 0.923]], "relaxed_in": "r²SCAN+rVV10", "starting_structure": "a calculated one from the Open Quantum Materials Database"}, "ground_state": {"method": "r²SCAN+rVV10", "program": "dft", "energy_above_hull_meV_per_atom": 4, "magnetic_order": "none"}, "notes_on_the_results": {"notes": ["By Löwdin's projections, Sb's valence shell holds 1.73 s and 4.46 p electrons, of which the p orbital along the axis of Vzz holds 1.64 electrons, and the two across it 1.41 each on average. These counts move charge from anions to cations, so they compare only between sites with like neighbours, and to about 0.03 electron. In our tests such counts followed large changes of a gradient, but not always those of about 10%. In a few test crystals an s electron was worth about −19 mm/s of shift, and a p electron +1."]}, "run_times": {"this_property": ["r²SCAN+rVV10 single point with electric field gradients (8 atoms, 144 k-points): 33 s on 4 vCPUs (Intel Xeon).", "r²SCAN+rVV10 single point (8 atoms, 144 k-points): 50 s on 4 vCPUs (Intel Xeon).", "Together these used 5.5 vCPU-minutes."]}}